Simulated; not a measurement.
{"formula": "Ta2NbCo9", "space_group": "R-3m", "property": "magnetic ground state among collinear orders", "method": {"name": "r²SCAN", "program": "dft", "known_error": "On metals of V to Ni other than oxides and halides in our tests, it told rightly whether a magnet has a net moment or is an antiferromagnet in 82 of 96, made strong magnets' net moments 14% too large on average, and gave moments to 13 of 22 that have no magnetic order. Its competing phases and elements may have used any of our builds. Put on one zero, their energies agreed within 0.13 meV per atom in nine of ten, but about one magnetic run in fifty ended in another state."}, "notes": ["The moments are spins alone, and a site's is that within a sphere whose radius is about 0.4 of its atom's shortest bond.", "A label such as Co1 counts that element's sites, in the structure's order.", "The values with spin–orbit coupling rest on a further run, with no atom moved and the spins started along c. All the others leave it out.", "Moments that are too large can reverse the polarisation's sign, as they do in iron.", "r²SCAN puts the magnetic metals Cr, Fe and Co too low in energy beside many of their compounds, so one that has been made can seem unstable, most of all where that element is among its competing phases.", "In our tests r²SCAN made most magnetic metals' net moments too large, a few by over half. A weak moment can be several times too large, and even a large one may not be real."], "caution": "Some of these results are doubtful; see the notes after them.", "structure": {"cell": {"a": 5.131, "c": 18.716}, "sites": [["Ta", "6c", 0, 0, 0.218], ["Nb", "3a", 0, 0, 0], ["Co", "9e", 0.5, 0, 0], ["Co", "18h", 0.1579, 0.8421, 0.5565]], "relaxed_in": "r²SCAN", "starting_structure": "a calculated one from the Open Quantum Materials Database"}, "values": {"magnetic_order": "ferromagnetic", "kind_of_order_is_decided_in_this_method": true, "net_moment_μB_per_formula_unit": 5.62, "magnetisation_T": 0.46, "site_moments_μB": {"Ta": -0.27, "Nb": -0.35, "Co1": 0.99, "Co2": 0.8}, "spin_polarisation_at_fermi_level_percent": -90, "with_spin_orbit": {"sizes_of_spin_moments_μB": {"Ta": 0.27, "Nb": 0.35, "Co": {"from": 0.8, "to": 0.99}}, "net_spin_moment_μB_per_formula_unit": 5.65}, "without_it_on_the_same_k_points": {"sizes_of_spin_moments_μB": {"Ta": 0.27, "Nb": 0.35, "Co": {"from": 0.8, "to": 0.98}}, "net_spin_moment_μB_per_formula_unit": 5.62}, "list_of_orders": [{"order": "parallel spins", "energy_meV_per_magnetic_atom": 0}, {"order": "spins opposed in 1/3 of the Co2–Co2 pairs at 2.43 Å, 1/6 of the Co1–Co2 pairs at 2.52 Å and 1/3 of the Co2–Co2 pairs at 2.54 Å (0.1 μB on Nb)", "energy_meV_per_magnetic_atom": 10.6}, {"order": "spins opposed in none of the Co2–Co2 pairs at 2.43 Å, half of the Co1–Co2 pairs at 2.52 Å and half of the Co2–Co2 pairs at 2.54 Å (0.1 μB on Nb)", "energy_meV_per_magnetic_atom": 15.4}]}, "ground_state": {"method": "r²SCAN", "program": "dft", "energy_above_hull_meV_per_atom": 28}, "notes_on_the_results": {"notes": ["By their coarse meshes of k-points, the list's energies can be several meV off.", "The polarisation is averaged over about 0.1 eV, and is negative since it favours the minority spin.", "The opposed moments on Ta and Nb are too small to count in the order's name, and over 0.5 μB they would make it ferrimagnetic.", "This is the lowest state found from 14 collinear starts. The list's distances and energies, per Co, are from rougher runs with fewer k-points, on the structure relaxed from parallel spins. With the two compared states relaxed and with the full k-points, the best other state lies 9.1 meV per Co higher. The list leaves out further states, from +15.9 up."]}}